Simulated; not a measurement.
{"series": "MoCl4* + Al* → MoCl3* + AlCl* on Mo(321)", "what_changes": "the layer that covers the face", "about": "These values are gathered from the members' own records, and the series may have further members that aren't given here. A pair of members is compared in the methods that have both. The methods disagree on it if two put it in opposite orders, each by more than any stated margin, and it's otherwise too close to tell if one is within that margin. Signs are counted likewise. A percentage is null where the mean size is within the margin. Agreement between methods doesn't show that they're right.", "quantities": [{"quantity": "the top above the reactants, in eV", "methods_and_checks": ["Plane-wave PAW DFT. rev-vdW-DF2 made the structures and vibrations, from starts that learned potentials proposed, and r²SCAN+rVV10, optB88-vdW and RPBE are single points on those structures. optB88-vdW is close kin to rev-vdW-DF2, so their agreement shows little. RPBE has no dispersion, so it binds large fragments too weakly, to the slab and to each other. A star marks what is adsorbed. Energies are electronic, with no zero-point energy unless they say so. PET-MAD ran with D3 dispersion. A covered cell keeps its whole layer, and no barrier to getting through that is counted. Against 15 barriers of small molecules on Ru, Rh, Ir and NiAl, derived from measurements (three are those of functionals that match molecular beams, one of them RPBE), the mean absolute error was 0.41 eV (46% of the mean size) in rev-vdW-DF2, 0.50 (55%) in r²SCAN+rVV10, 0.35 (39%) in optB88-vdW and 0.16 (18%) in RPBE. On average rev-vdW-DF2 put the 7 from the gas 0.56 eV (77%) too low, the 5 splittings on the surface 0.29 eV (31%) too low and the 3 recombinations 0.28 eV (22%) too high. In rev-vdW-DF2, 29 differences between them of over 0.2 eV (0.87 on average) were 58% off, and 86% had the right sign. So rev-vdW-DF2 missed our pass mark (0.2 eV and 25%, with differences under 50% off and 85% right in sign). RPBE met it. Trends between faces are barely tested. No measured case had a halogen, a precursor or a large ligand, or was on Mo or a silicide. That check is of clean faces. Among spectators only two values were checked, water's binding among O on Ru and CO's barrier to burning among O on Rh (with 0.44 of a layer, against the measured 0.5), and the mean absolute error was 0.18 eV (20% of the mean size) in rev-vdW-DF2, 0.33 (37%) in r²SCAN+rVV10, 0.18 (21%) in optB88-vdW and 0.27 (30%) in RPBE. These are too few for a pass."], "members": [{"member": "none", "rev-vdW-DF2": 0.71, "r²SCAN+rVV10": 0.85, "optB88-vdW": 0.68, "RPBE": 0.56}, {"member": "Al*, 6 in the cell, or 5.4 a nm²", "note": "On the lowest proposed path DFT couldn't converge this step's saddle, so the barrier is only an estimate, which may be too high or too low. Its own record lists doubts.", "r²SCAN+rVV10": 0.74, "optB88-vdW": 0.65, "RPBE": 0.59}]}]}